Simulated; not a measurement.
{"formula": "CeYS2F2", "space_group": "P4mm", "property": "optical response and colour of a metal", "method": {"name": "r²SCAN", "program": "dft", "known_error": "In our tests on 21 metals, its reflectance near 633 nm missed the measured one by 4 percentage points in the median, but by 19 to 28 in copper, TiN and AuAl₂, and in an earlier test by 38 in VN."}, "notes": ["The spectrum is that of independent particles, without local fields or spin–orbit coupling. The free electrons' damping isn't calculated, but taken as 0.1 eV. The transitions between bands are smeared by 0.1 eV, and their lifetimes, which would smooth peaks and dips, are left out.", "A reflectance is a flat surface's at normal incidence, and the colour is that of its mirror reflection in daylight. They and ε are means over polarisations. The film is free-standing and has that mean ε, and the sunlight is AM1.5G. The sphere is far smaller than the wavelength, and a value for a range is a mean over photon energy.", "These are the figures of the magnetic order that is given, and can change much with that order. The plasma energy and colour can be far off if the moments are false. Correlation, which makes the electrons of a narrow f band heavier, is left out, so the real plasma energies are probably lower. r²SCAN misplaces the f levels of Ce, so the transitions from or to them are unreliable.", "The remaining notes are on the crystal's structure and ground state.", "r²SCAN leaves the 4f electron of trivalent Ce at the Fermi level, which can make an insulator a metal. A partly filled 4f shell has several states in r²SCAN, and a calculation can end in one that is up to 0.1 eV per atom above the lowest.", "Without a U, r²SCAN can turn an insulating oxide or halide with moments into a metal.", "r²SCAN can give a metal moments that are too large, or that the real one lacks, and can choose the wrong order."], "caution": "Some of these results are doubtful; see the notes after them.", "structure": {"cell": {"a": 3.883, "c": 6.912}, "sites": [["Ce", "1a", 0, 0, 0], ["Y", "1b", 0.5, 0.5, 0.458], ["S", "1a", 0, 0, 0.5755], ["S", "1b", 0.5, 0.5, 0.8694], ["F", "2c", 0.5, 0, 0.2369]], "relaxed_in": "r²SCAN", "starting_structure": "a calculated one from the Open Quantum Materials Database"}, "values": {"unscreened_plasma_energy_of_free_electrons_eV": null, "polarisation_of_plasmon_and_onset": "none, as they are those of the mean ε", "lowest_plasmon_eV": null, "interband_onset_eV": null, "reflectance_percent": {"450 nm": 21, "550 nm": 19, "633 nm": 18, "650 nm": 18}, "permittivity_at_633_nm": {"ε1": 6.3, "ε2": 0.18}, "interband_ε2": {"0.5 eV": 1.1, "0.75 eV": 0.56, "1 eV": 0.48, "1.25 eV": 0.28, "1.5 eV": 0.19, "2 eV": 0.18, "3 eV": 1.1, "5 eV": 4.9}, "colour_CIELAB": {"L*": 51, "a*": 0, "b*": -4, "C*": 4}, "sunlight_absorbed_by_an_opaque_piece_percent": 81, "daylight_through_a_10_nm_film_percent": 89, "width_of_hyperbolic_range_eV": null, "absorption_of_a_small_sphere_in_water_um2_per_um3": {"400 to 700 nm": 1.2, "700 to 1350 nm": 0.43}, "mean_interband_ε2_from_800_to_2500_nm": 0.47}, "ground_state": {"method": "r²SCAN", "program": "dft", "energy_above_hull_meV_per_atom": 20, "magnetic_order": "ferromagnetic", "kind_of_order_is_decided_in_this_method": false}, "notes_on_the_results": {"notes": ["In this method it is a semimetal, whose few free carriers depend on how the Fermi level is smeared. Their plasma energy comes out under 0.1 eV, which is too rough to count as a value, and the plasmon gets none either.", "Up to 8 eV, the mean ε₂ of the transitions between bands has a local peak of 9.2 at 6.7 eV. It is already over 1 at 0.3 eV, the lowest energy that is looked at, so no onset is given. But it falls under 1 higher up. Counting only energies below 5 eV, it stays there longest from 0.52 eV, and that stretch ends at 2.88 eV.", "At 633 nm, depending on the polarisation, it reflects 20% across c and 16% along c, a contrast of 3 points by the unrounded values.", "Between 0.5 and 5 eV, a small sphere of it in water absorbs with its most prominent peak at 1.12 eV, where its cross-section for each volume is 0.69 μm² per μm³ and ε is 5.4 + 0.66i for the polarisation that absorbs most. By 5 eV that cross-section has risen further, to 18. The sphere's plasmon needs ε₁ near −3.5 and a small ε₂.", "Between 0.3 and 8 eV, ε₁ has opposite signs for two polarisations over no range that is 0.05 eV wide, so it isn't hyperbolic.", "The order of its spins splits polarisations that the structure makes alike, so its contrast between polarisations and any hyperbolic range may owe something to that order, and aren't given as values.", "The remaining notes are on the crystal's structure and ground state.", "The magnetic order is undecided, since the lowest states are too close to rank with confidence."]}, "run_times": {"this_property": ["r²SCAN single point with independent-particle optics (6 atoms, 810 k-points, 49 empty bands, k·p interpolation between the k-points, spin-polarised): 28 min on 4 vCPUs (Intel Xeon)."]}}